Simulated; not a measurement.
{"material": "amorphous Sr₀.₆Hf₀.₄O₁.₄ on SiGe", "family": "amorphous insulators on silicon, germanium and other cubic channels", "design": {"channel": "SiGe", "host": "Sr", "guest": "Hf", "share": 0.4, "nitrogen": 0}, "what": "one periodic stack of amorphous Sr₀.₆Hf₀.₄O₁.₄ and SiGe(001), with two interfaces", "formula": "Hf20Sr30Ge44O86Si44", "method": "A stack is periodic, with two abrupt interfaces on SiGe(001), and has no native oxide, interlayer, hydrogen or fixed charge. The insulator has just enough extra anions to take the electrons of the faces' cut bonds. The channel is an unstrained, ordered cell of eight atoms, and not a random alloy. The insulator was melted and quenched between the faces by the learned potential PET-MAD, with every mass set to 25 u, under restraints that keep the channel whole, its back bonds free of anions, the anions apart and the film unpolarised. Then r²SCAN relaxed it for up to about eight steps at one k-point, with the channel's inner planes held, and lined up the two sides by the potentials at their atoms. The insulator's edges are medians over 6 cells of the glass alone, which PET-MAD quenched and r²SCAN relaxed. They are from PBE0 with 1/ε∞ of exact exchange, in one snapshot of PET-MAD's zero-point and 300 K vibrations. The channel's edges are HSE06's at r²SCAN's lattice, with the valence edge raised as spin–orbit coupling raises r²SCAN's. The code is our DFT code, but for the channel's lattice and spin–orbit shift and the glass's ε∞, which are VASP's.", "check_against_measurements": {"summary": "This method failed its check, against internal photoemission from one group on 12 channels and photoemission from seven groups on silicon. Between channels, a change in the insulator's conduction edge over the channel's valence edge was 0.68 eV off (root mean square), where 0.5 was allowed and predicting no change gives 0.70. A change of insulator was 0.69 eV off for electrons, against 0.64, and 0.87 for holes, against 0.92. Without silica, both were about twice as far off as predicting no change. Against internal photoemission, the conduction edges of insulators other than silica lay 0.5 eV too low on silicon, on average, and 0.5 eV too high on germanium. Barriers for holes were 0.7 eV too high on average, and Al₂O₃'s and HfO₂'s on silicon 0.9 to 2.3 eV too high. Nine of the alloy channels weren't compared, SiGe among them. The channel's gap, which the barrier for electrons subtracts, is unchecked, as are the density, the permittivity and the bonds.", "properties": {}}, "caveats": ["The potential feels no long-range field, and it sets where the ions near the interface end up, and so the interface's dipole. Melting eight pairs again in r²SCAN moved their mean barriers by up to 0.7 eV, and the standard errors leave that out.", "A stack has a gap if r²SCAN gives it over 0.3 eV at its one k-point. The others are averaged in, and the mean is unsound if they are the majority.", "By our own rule, a cell is partly crystallised if its cations' strongest Bragg peak is over half a perfect crystal's. Glassy ones have 0.15 to 0.4 of it, and some lie between.", "The hybrid's gaps of these glasses can miss those of real films by about 2 eV either way. Silica's is 9.9 eV against a measured 8.9 (Afanas'ev and Stesmans, 2000)."], "this_stack": {"electron_barrier_ev": 2.639, "hole_barrier_ev": 2.051, "r2scan_gap_at_one_k_point_ev": 0.486}, "mean_of_all_stacks": {"electron_barrier_ev": 1.91, "hole_barrier_ev": 2.78, "percent_with_a_gap": 100.0}, "partly_crystallised": false, "strongest_bragg_peak_of_the_cations": 0.205, "mean_atom_of_the_channel_faces": {"bonds_to_insulator_anions": 1.938, "bonds_to_insulator_cations": 0.0, "bonds_along_the_face": 0.0, "share_with_under_four_bonds": 0.062}, "largest_force_left_ev_angstrom": 0.064, "quench_ps": 13.8, "structure_from_learned_potential": {"lattice_angstrom": [[11.106, 0.0, 0.0], [0.0, 11.106, 0.0], [0.0, 0.0, 33.816]], "sites_fractional": [["Si", 0.0238, 0.0203, 0.4163], ["Ge", 0.2247, 0.2434, 0.4075], ["Si", 0.9777, 0.4901, 0.4104], ["Ge", 0.2523, 0.7631, 0.419], ["Si", 0.4648, 0.9834, 0.4178], ["Ge", 0.7618, 0.2823, 0.4167], ["Si", 0.5214, 0.5406, 0.412], ["Ge", 0.7314, 0.7436, 0.4035], ["Si", 0.1106, 0.3812, 0.3677], ["Ge", 0.3759, 0.1244, 0.3711], ["Si", 0.1243, 0.8773, 0.3727], ["Ge", 0.3754, 0.6413, 0.3711], ["Si", 0.6193, 0.3865, 0.3717], ["Ge", 0.8759, 0.1276, 0.3756], ["Si", 0.6039, 0.8844, 0.3705], ["Ge", 0.8763, 0.6244, 0.3667], ["Si", 0.9972, 0.2463, 0.3291], ["Ge", 0.2462, 0.0009, 0.3293], ["Si", 0.0055, 0.7531, 0.3296], ["Ge", 0.2495, 0.5054, 0.3303], ["Si", 0.504, 0.2513, 0.3307], ["Ge", 0.7448, 0.0045, 0.3319], ["Si", 0.501, 0.7527, 0.3277], ["Ge", 0.7456, 0.4993, 0.3277], ["Si", 0.1223, 0.125, 0.2874], ["Ge", 0.3778, 0.375, 0.2874], ["Si", 0.1223, 0.625, 0.2874], ["Ge", 0.3778, 0.875, 0.2874], ["Si", 0.6223, 0.125, 0.2874], ["Ge", 0.8778, 0.375, 0.2874], ["Si", 0.6223, 0.625, 0.2874], ["Ge", 0.8778, 0.875, 0.2874], ["Si", 0.0027, 0.0, 0.2463], ["Ge", 0.2472, 0.25, 0.2463], ["Si", 0.0027, 0.5, 0.2463], ["Ge", 0.2472, 0.75, 0.2463], ["Si", 0.5027, 0.0, 0.2463], ["Ge", 0.7472, 0.25, 0.2463], ["Si", 0.5027, 0.5, 0.2463], ["Ge", 0.7472, 0.75, 0.2463], ["Si", 0.1223, 0.375, 0.2053], ["Ge", 0.3778, 0.125, 0.2053], ["Si", 0.1223, 0.875, 0.2053], ["Ge", 0.3778, 0.625, 0.2053], ["Si", 0.6223, 0.375, 0.2053], ["Ge", 0.8778, 0.125, 0.2053], ["Si", 0.6223, 0.875, 0.2053], ["Ge", 0.8778, 0.625, 0.2053], ["Si", 0.0027, 0.25, 0.1642], ["Ge", 0.2472, 0.0, 0.1642], ["Si", 0.0027, 0.75, 0.1642], ["Ge", 0.2472, 0.5, 0.1642], ["Si", 0.5027, 0.25, 0.1642], ["Ge", 0.7472, 0.0, 0.1642], ["Si", 0.5027, 0.75, 0.1642], ["Ge", 0.7472, 0.5, 0.1642], ["Si", 0.1223, 0.125, 0.1232], ["Ge", 0.3778, 0.375, 0.1232], ["Si", 0.1223, 0.625, 0.1232], ["Ge", 0.3778, 0.875, 0.1232], ["Si", 0.6223, 0.125, 0.1232], ["Ge", 0.8778, 0.375, 0.1232], ["Si", 0.6223, 0.625, 0.1232], ["Ge", 0.8778, 0.875, 0.1232], ["Si", 0.0062, 0.9977, 0.0809], ["Ge", 0.2482, 0.2473, 0.08], ["Si", 0.0024, 0.502, 0.0823], ["Ge", 0.2493, 0.7469, 0.0823], ["Si", 0.5024, 0.9996, 0.0826], ["Ge", 0.7496, 0.2459, 0.0815], ["Si", 0.5061, 0.4963, 0.0811], ["Ge", 0.7497, 0.7447, 0.0804], ["Si", 0.118, 0.377, 0.0411], ["Ge", 0.3819, 0.1188, 0.0391], ["Si", 0.1237, 0.8667, 0.0401], ["Ge", 0.3784, 0.6195, 0.0414], ["Si", 0.6236, 0.3682, 0.0392], ["Ge", 0.8835, 0.1233, 0.0398], ["Si", 0.6166, 0.8699, 0.042], ["Ge", 0.8872, 0.6258, 0.0382], ["Si", 0.9848, 0.2705, 0.9997], ["Ge", 0.2673, 0.972, 0.9981], ["Si", 0.0278, 0.7313, 0.9954], ["Ge", 0.2314, 0.5151, 0.999], ["Si", 0.5247, 0.2213, 0.9983], ["Ge", 0.7376, 0.0014, 0.0022], ["Si", 0.4815, 0.7607, 0.0011], ["Ge", 0.773, 0.4775, 0.9995], ["Sr", 0.6085, 0.0501, 0.9161], ["Hf", 0.3831, 0.5586, 0.5717], ["O", 0.4484, 0.1873, 0.7647], ["Sr", 0.6577, 0.069, 0.5081], ["O", 0.0072, 0.8495, 0.7376], ["O", 0.5136, 0.0555, 0.4552], ["Hf", 0.8885, 0.9205, 0.5884], ["Sr", 0.8829, 0.2212, 0.6243], ["O", 0.2101, 0.8913, 0.5795], ["O", 0.2915, 0.4672, 0.9538], ["O", 0.0045, 0.8026, 0.6142], ["O", 0.0557, 0.5511, 0.7282], ["O", 0.7532, 0.7783, 0.5927], ["Sr", 0.2673, 0.7199, 0.7678], ["Sr", 0.253, 0.2449, 0.9356], ["O", 0.1287, 0.6319, 0.9816], ["Hf", 0.3732, 0.2625, 0.5683], ["Sr", 0.9987, 0.0104, 0.9333], ["O", 0.4712, 0.2653, 0.9566], ["O", 0.2256, 0.0238, 0.952], ["O", 0.3714, 0.8446, 0.9804], ["Hf", 0.7494, 0.3704, 0.7818], ["Sr", 0.3418, 0.8959, 0.5185], ["O", 0.2746, 0.1523, 0.8705], ["O", 0.9667, 0.7957, 0.9589], ["O", 0.3683, 0.1344, 0.6145], ["O", 0.8374, 0.6738, 0.6978], ["O", 0.2556, 0.0374, 0.7246], ["O", 0.8024, 0.5445, 0.7672], ["O", 0.2625, 0.2981, 0.4543], ["O", 0.7022, 0.2501, 0.4631], ["O", 0.8817, 0.3637, 0.9828], ["O", 0.8216, 0.7642, 0.7923], ["O", 0.7668, 0.9505, 0.9541], ["Hf", 0.8291, 0.6115, 0.8287], ["O", 0.5642, 0.4364, 0.8076], ["Hf", 0.942, 0.6827, 0.7464], ["O", 0.0103, 0.4159, 0.6395], ["O", 0.369, 0.915, 0.6606], ["O", 0.2259, 0.9234, 0.8059], ["Sr", 0.773, 0.9041, 0.6936], ["O", 0.4241, 0.0221, 0.8242], ["Hf", 0.0627, 0.42, 0.5789], ["O", 0.8786, 0.3955, 0.4304], ["Sr", 0.6219, 0.8794, 0.8101], ["O", 0.5229, 0.1356, 0.683], ["O", 0.4405, 0.4016, 0.6025], ["Sr", 0.0705, 0.4261, 0.7881], ["Hf", 0.6574, 0.7449, 0.5458], ["O", 0.2838, 0.1095, 0.538], ["O", 0.9347, 0.1791, 0.8845], ["O", 0.2049, 0.5519, 0.5969], ["O", 0.7533, 0.9745, 0.8611], ["O", 0.6303, 0.6321, 0.4251], ["Sr", 0.4148, 0.4002, 0.7503], ["O", 0.645, 0.3477, 0.7317], ["O", 0.5532, 0.8877, 0.5399], ["Hf", 0.633, 0.1431, 0.732], ["Hf", 0.3317, 0.125, 0.6757], ["Hf", 0.4905, 0.5872, 0.829], ["O", 0.702, 0.1932, 0.796], ["O", 0.9068, 0.3201, 0.7575], ["Hf", 0.0924, 0.1792, 0.8487], ["O", 0.8911, 0.3552, 0.5647], ["O", 0.6636, 0.6531, 0.8509], ["Sr", 0.8657, 0.4308, 0.6966], ["Sr", 0.1476, 0.8769, 0.6756], ["O", 0.4543, 0.4859, 0.4491], ["Sr", 0.1456, 0.5863, 0.8688], ["Hf", 0.4212, 0.7368, 0.6689], ["Sr", 0.4749, 0.2873, 0.4744], ["O", 0.3134, 0.2976, 0.6913], ["O", 0.0954, 0.3575, 0.8631], ["Hf", 0.2852, 0.9664, 0.8618], ["O", 0.1179, 0.1308, 0.4264], ["Sr", 0.1159, 0.209, 0.5032], ["O", 0.7862, 0.0101, 0.6244], ["Hf", 0.9026, 0.8358, 0.4906], ["Sr", 0.5362, 0.3748, 0.6654], ["Sr", 0.9994, 0.884, 0.817], ["Sr", 0.5137, 0.4817, 0.9399], ["Sr", 0.2009, 0.4951, 0.6704], ["O", 0.365, 0.8861, 0.4334], ["O", 0.1764, 0.2677, 0.5821], ["O", 0.6739, 0.2171, 0.8793], ["O", 0.5648, 0.5929, 0.5529], ["Sr", 0.5054, 0.2294, 0.8337], ["O", 0.4501, 0.9065, 0.8945], ["O", 0.8225, 0.9373, 0.5307], ["O", 0.0395, 0.5608, 0.4458], ["O", 0.4625, 0.5639, 0.6994], ["Sr", 0.8618, 0.617, 0.6254], ["O", 0.5884, 0.7963, 0.6788], ["Hf", 0.3076, 0.0811, 0.778], ["O", 0.1606, 0.0842, 0.6508], ["O", 0.1033, 0.0014, 0.8707], ["Sr", 0.7781, 0.7273, 0.9238], ["O", 0.261, 0.7083, 0.6968], ["O", 0.7316, 0.4056, 0.6372], ["O", 0.626, 0.1183, 0.9878], ["O", 0.8085, 0.8234, 0.4397], ["O", 0.8273, 0.4238, 0.834], ["O", 0.178, 0.2008, 0.7924], ["O", 0.9916, 0.5924, 0.5685], ["O", 0.7882, 0.6987, 0.5086], ["Sr", 0.6332, 0.6523, 0.732], ["O", 0.4313, 0.6158, 0.8877], ["Sr", 0.9879, 0.1262, 0.7426], ["Hf", 0.1852, 0.0692, 0.592], ["O", 0.9574, 0.1034, 0.8117], ["Sr", 0.9068, 0.5077, 0.5038], ["O", 0.5304, 0.7025, 0.9597], ["O", 0.0237, 0.6407, 0.8063], ["O", 0.7294, 0.5214, 0.9515], ["O", 0.9881, 0.9754, 0.4599], ["O", 0.4168, 0.6783, 0.6147], ["Sr", 0.5453, 0.977, 0.6241], ["Hf", 0.1284, 0.7192, 0.5694], ["Hf", 0.8009, 0.1355, 0.846], ["O", 0.9152, 0.6193, 0.8811], ["O", 0.3584, 0.4087, 0.5312], ["O", 0.0052, 0.0622, 0.5801], ["O", 0.4908, 0.7116, 0.7884], ["O", 0.045, 0.7808, 0.5204], ["O", 0.5376, 0.2208, 0.5449], ["O", 0.0528, 0.2136, 0.9629], ["O", 0.7956, 0.1324, 0.7055], ["Hf", 0.3859, 0.7641, 0.9175], ["O", 0.0919, 0.4143, 0.5189], ["O", 0.2835, 0.6763, 0.5357], ["Sr", 0.6626, 0.3961, 0.5701], ["Sr", 0.2412, 0.5184, 0.479], ["Sr", 0.887, 0.3878, 0.9018], ["O", 0.2388, 0.7903, 0.8876], ["O", 0.643, 0.9751, 0.7477], ["O", 0.3173, 0.5401, 0.8105]]}, "structure_after_r2scan": {"lattice_angstrom": [[11.106, 0.0, 0.0], [0.0, 11.106, 0.0], [0.0, 0.0, 33.816]], "sites_fractional": [["Si", 0.0321, 0.012, 0.415], ["Ge", 0.2283, 0.2397, 0.4086], ["Si", 0.9829, 0.489, 0.411], ["Ge", 0.2581, 0.7646, 0.4222], ["Si", 0.4706, 0.9846, 0.4156], ["Ge", 0.7662, 0.2811, 0.4172], ["Si", 0.5232, 0.5378, 0.412], ["Ge", 0.7305, 0.7487, 0.4063], ["Si", 0.1147, 0.3786, 0.3684], ["Ge", 0.3774, 0.1249, 0.3702], ["Si", 0.1313, 0.8711, 0.3706], ["Ge", 0.372, 0.6394, 0.3702], ["Si", 0.6229, 0.3845, 0.3706], ["Ge", 0.8779, 0.123, 0.3751], ["Si", 0.6071, 0.8831, 0.3696], ["Ge", 0.878, 0.6287, 0.3691], ["Si", 0.9982, 0.2461, 0.3298], ["Ge", 0.2472, 0.0008, 0.329], ["Si", 0.0052, 0.7525, 0.3293], ["Ge", 0.2491, 0.5027, 0.3299], ["Si", 0.5044, 0.2519, 0.3302], ["Ge", 0.7457, 0.0029, 0.3311], ["Si", 0.5007, 0.751, 0.3282], ["Ge", 0.7491, 0.5025, 0.3286], ["Si", 0.1223, 0.125, 0.2874], ["Ge", 0.3778, 0.375, 0.2874], ["Si", 0.1223, 0.625, 0.2874], ["Ge", 0.3778, 0.875, 0.2874], ["Si", 0.6223, 0.125, 0.2874], ["Ge", 0.8778, 0.375, 0.2874], ["Si", 0.6223, 0.625, 0.2874], ["Ge", 0.8778, 0.875, 0.2874], ["Si", 0.0027, 0.0, 0.2463], ["Ge", 0.2472, 0.25, 0.2463], ["Si", 0.0027, 0.5, 0.2463], ["Ge", 0.2472, 0.75, 0.2463], ["Si", 0.5027, 0.0, 0.2463], ["Ge", 0.7472, 0.25, 0.2463], ["Si", 0.5027, 0.5, 0.2463], ["Ge", 0.7472, 0.75, 0.2463], ["Si", 0.1223, 0.375, 0.2053], ["Ge", 0.3778, 0.125, 0.2053], ["Si", 0.1223, 0.875, 0.2053], ["Ge", 0.3778, 0.625, 0.2053], ["Si", 0.6223, 0.375, 0.2053], ["Ge", 0.8778, 0.125, 0.2053], ["Si", 0.6223, 0.875, 0.2053], ["Ge", 0.8778, 0.625, 0.2053], ["Si", 0.0027, 0.25, 0.1642], ["Ge", 0.2472, 0.0, 0.1642], ["Si", 0.0027, 0.75, 0.1642], ["Ge", 0.2472, 0.5, 0.1642], ["Si", 0.5027, 0.25, 0.1642], ["Ge", 0.7472, 0.0, 0.1642], ["Si", 0.5027, 0.75, 0.1642], ["Ge", 0.7472, 0.5, 0.1642], ["Si", 0.1223, 0.125, 0.1232], ["Ge", 0.3778, 0.375, 0.1232], ["Si", 0.1223, 0.625, 0.1232], ["Ge", 0.3778, 0.875, 0.1232], ["Si", 0.6223, 0.125, 0.1232], ["Ge", 0.8778, 0.375, 0.1232], ["Si", 0.6223, 0.625, 0.1232], ["Ge", 0.8778, 0.875, 0.1232], ["Si", 0.0061, 0.9975, 0.0813], ["Ge", 0.2491, 0.2471, 0.0804], ["Si", 0.0028, 0.5017, 0.0824], ["Ge", 0.2484, 0.748, 0.0829], ["Si", 0.5025, 0.9997, 0.0829], ["Ge", 0.7495, 0.246, 0.0816], ["Si", 0.5061, 0.4958, 0.0815], ["Ge", 0.7501, 0.7447, 0.0809], ["Si", 0.1206, 0.3769, 0.0414], ["Ge", 0.3824, 0.1194, 0.0391], ["Si", 0.1246, 0.8681, 0.0402], ["Ge", 0.3778, 0.6204, 0.0426], ["Si", 0.6239, 0.3688, 0.039], ["Ge", 0.8844, 0.1237, 0.0403], ["Si", 0.6183, 0.8706, 0.0424], ["Ge", 0.8871, 0.6262, 0.0384], ["Si", 0.9872, 0.2699, 0.0004], ["Ge", 0.2695, 0.9715, 0.9982], ["Si", 0.0293, 0.7313, 0.9961], ["Ge", 0.2337, 0.516, 0.9993], ["Si", 0.5263, 0.2208, 0.9982], ["Ge", 0.7388, 0.0026, 0.0028], ["Si", 0.4812, 0.7605, 0.0028], ["Ge", 0.7753, 0.4765, 0.9994], ["Sr", 0.6157, 0.0486, 0.916], ["Hf", 0.3975, 0.5443, 0.5727], ["O", 0.4666, 0.1832, 0.7659], ["Sr", 0.6648, 0.0513, 0.5064], ["O", 0.0361, 0.8345, 0.7398], ["O", 0.5238, 0.0582, 0.4519], ["Hf", 0.9069, 0.9062, 0.5877], ["Sr", 0.9014, 0.2056, 0.626], ["O", 0.2267, 0.8759, 0.5826], ["O", 0.2951, 0.4702, 0.9541], ["O", 0.0191, 0.7883, 0.6154], ["O", 0.0727, 0.5394, 0.729], ["O", 0.7693, 0.7655, 0.5901], ["Sr", 0.281, 0.7171, 0.7681], ["Sr", 0.2541, 0.2481, 0.9353], ["O", 0.1303, 0.6318, 0.9825], ["Hf", 0.3883, 0.2489, 0.5694], ["Sr", 0.005, 0.0063, 0.9331], ["O", 0.4728, 0.2643, 0.9564], ["O", 0.2296, 0.0245, 0.9522], ["O", 0.3728, 0.8436, 0.9812], ["Hf", 0.7674, 0.3655, 0.7827], ["Sr", 0.3526, 0.8788, 0.5215], ["O", 0.2849, 0.1481, 0.872], ["O", 0.9696, 0.7937, 0.9589], ["O", 0.3854, 0.1233, 0.6158], ["O", 0.8572, 0.6685, 0.6983], ["O", 0.2773, 0.0297, 0.7264], ["O", 0.8185, 0.5385, 0.7673], ["O", 0.2697, 0.2867, 0.4555], ["O", 0.7117, 0.2484, 0.4638], ["O", 0.8837, 0.3623, 0.9834], ["O", 0.8374, 0.7587, 0.7914], ["O", 0.7718, 0.9514, 0.9552], ["Hf", 0.8432, 0.6079, 0.829], ["O", 0.581, 0.4354, 0.8079], ["Hf", 0.9607, 0.6716, 0.747], ["O", 0.0275, 0.3998, 0.6405], ["O", 0.3873, 0.9035, 0.662], ["O", 0.2446, 0.9195, 0.8072], ["Sr", 0.7958, 0.8981, 0.6942], ["O", 0.4411, 0.0219, 0.8269], ["Hf", 0.0766, 0.4065, 0.5807], ["O", 0.8824, 0.3935, 0.4288], ["Sr", 0.6364, 0.8754, 0.8113], ["O", 0.542, 0.1268, 0.6841], ["O", 0.4564, 0.3886, 0.6029], ["Sr", 0.0968, 0.4207, 0.7895], ["Hf", 0.6706, 0.7272, 0.5443], ["O", 0.2994, 0.093, 0.5396], ["O", 0.9482, 0.1741, 0.8848], ["O", 0.2194, 0.5384, 0.5981], ["O", 0.7654, 0.9692, 0.8633], ["O", 0.6272, 0.6337, 0.4244], ["Sr", 0.4359, 0.3983, 0.7507], ["O", 0.6646, 0.3385, 0.7325], ["O", 0.5669, 0.868, 0.5356], ["Hf", 0.652, 0.1371, 0.7329], ["Hf", 0.3499, 0.1163, 0.6772], ["Hf", 0.5038, 0.5848, 0.8291], ["O", 0.7171, 0.1877, 0.7973], ["O", 0.9263, 0.3151, 0.7599], ["Hf", 0.1056, 0.1733, 0.8493], ["O", 0.9069, 0.3382, 0.5659], ["O", 0.6776, 0.6531, 0.8506], ["Sr", 0.8824, 0.4191, 0.6978], ["Sr", 0.1677, 0.8641, 0.6766], ["O", 0.4558, 0.4788, 0.448], ["Sr", 0.1473, 0.585, 0.8721], ["Hf", 0.4424, 0.7252, 0.6692], ["Sr", 0.4838, 0.2811, 0.4761], ["O", 0.3333, 0.2901, 0.6917], ["O", 0.11, 0.3514, 0.865], ["Hf", 0.2986, 0.9623, 0.8633], ["O", 0.1218, 0.1244, 0.4245], ["Sr", 0.1278, 0.1939, 0.5076], ["O", 0.808, 0.9946, 0.6248], ["Hf", 0.9126, 0.8255, 0.4917], ["Sr", 0.5547, 0.3689, 0.6663], ["Sr", 0.0176, 0.8773, 0.8161], ["Sr", 0.5199, 0.4777, 0.94], ["Sr", 0.2165, 0.4837, 0.6716], ["O", 0.3721, 0.8864, 0.4313], ["O", 0.1917, 0.2544, 0.5821], ["O", 0.692, 0.2157, 0.8805], ["O", 0.5801, 0.5755, 0.5525], ["Sr", 0.522, 0.23, 0.8348], ["O", 0.4603, 0.9001, 0.8963], ["O", 0.8381, 0.9316, 0.5302], ["O", 0.0465, 0.5555, 0.4469], ["O", 0.49, 0.5593, 0.7001], ["Sr", 0.8702, 0.607, 0.6265], ["O", 0.6096, 0.7914, 0.6774], ["Hf", 0.3262, 0.0771, 0.7795], ["O", 0.1782, 0.0741, 0.6527], ["O", 0.1154, 0.9956, 0.8711], ["Sr", 0.7832, 0.7267, 0.9226], ["O", 0.2822, 0.6946, 0.697], ["O", 0.7494, 0.3973, 0.6377], ["O", 0.6288, 0.1196, 0.9878], ["O", 0.7939, 0.8325, 0.4441], ["O", 0.8386, 0.4222, 0.8354], ["O", 0.1931, 0.1938, 0.7933], ["O", 0.0044, 0.5778, 0.5696], ["O", 0.804, 0.6834, 0.5073], ["Sr", 0.6536, 0.6558, 0.7336], ["O", 0.4448, 0.6134, 0.8876], ["Sr", 0.0089, 0.1243, 0.7433], ["Hf", 0.2034, 0.0549, 0.5938], ["O", 0.9701, 0.0959, 0.812], ["Sr", 0.9175, 0.4895, 0.5059], ["O", 0.5313, 0.6965, 0.9626], ["O", 0.0383, 0.6322, 0.8077], ["O", 0.734, 0.52, 0.9513], ["O", 0.0012, 0.9561, 0.4573], ["O", 0.4357, 0.6636, 0.6152], ["Sr", 0.5655, 0.9676, 0.6276], ["Hf", 0.1402, 0.7056, 0.5718], ["Hf", 0.8153, 0.1279, 0.8467], ["O", 0.9253, 0.6191, 0.8819], ["O", 0.3715, 0.3949, 0.5316], ["O", 0.0248, 0.0472, 0.5805], ["O", 0.5034, 0.7103, 0.7889], ["O", 0.0517, 0.7788, 0.5249], ["O", 0.5506, 0.2064, 0.5446], ["O", 0.0548, 0.2124, 0.9636], ["O", 0.8152, 0.1275, 0.7058], ["Hf", 0.3949, 0.758, 0.9187], ["O", 0.1031, 0.4002, 0.5197], ["O", 0.2947, 0.6621, 0.5367], ["Sr", 0.6787, 0.3778, 0.5715], ["Sr", 0.2489, 0.5069, 0.4817], ["Sr", 0.8904, 0.3791, 0.9025], ["O", 0.2486, 0.7863, 0.889], ["O", 0.6639, 0.9683, 0.7483], ["O", 0.335, 0.5322, 0.8091]]}, "definitions": "The barrier for holes is the channel's valence edge less the insulator's, and that for electrons is the insulator's conduction edge less the channel's. By our own rule, the glass's valence edge passes over one filled level for every 20 anions, which in oxides usually puts it 0.2 to 0.7 eV under the highest, and with nitrogen can put it further. Its conduction edge passes over up to as many empty levels that are spread over fewer than ten atoms.", "run_times": ["r²SCAN and HSE06 on the channel's crystal in our DFT code (8 atoms): 40 s on 16 vCPUs (AMD EPYC).", "melt, quench and vibrations of the glass with PET-MAD, 6 runs (101 atoms): 1,459 to 1,551 s each on 4 vCPUs (AMD EPYC).", "r²SCAN relaxation of the glass in our DFT code, 6 runs (101 atoms): 190 to 636 s each on 16 vCPUs (AMD EPYC, Intel Xeon).", "levels of the glass in our DFT code, once with HSE06 and twice with dielectric-dependent PBE0, 6 runs (101 atoms): 449 to 887 s each on 16 vCPUs (AMD EPYC, Intel Xeon).", "melt and quench of the insulator on the channel with PET-MAD, 10 runs (224 atoms): 531 to 1,020 s each on 16 vCPUs (AMD EPYC, Intel Xeon).", "r²SCAN relaxation of the stack in our DFT code, 10 runs (224 atoms): 263 to 1,300 s each on 16 vCPUs (AMD EPYC, Intel Xeon)."]}